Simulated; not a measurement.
{"formula": "HfZr3Ni2", "space_group": "Fmm2", "property": "Bader charges", "method": {"name": "r²SCAN, with Bader's analysis of the density", "program": "our DFT code", "known_error": "In our tests on over 100 crystals, our DFT code's and VASP's mean charges of an element differed by 0.01 e in the median, and by about 0.3 e at most, in perchlorates, where our DFT code's match a calculation with all the electrons."}, "notes": ["Sites are numbered by element in the order of the structure's list, and are given only where an element's atoms differ by 0.05 e or more.", "A Bader charge is not an oxidation state: in a salt it's usually smaller, and in an alloy it also counts how the atoms share the space.", "Our own script averages the atoms' charges, and gives any maximum of the density on a bond between two like atoms of a non-metal or metalloid to those atoms.", "Electrons between the atoms, as in an electride, count as an atom's unless the density has a maximum there.", "The values leave out spin–orbit coupling."], "structure": {"cell": {"a": 5.224, "b": 8.892, "c": 9.376}, "sites": [["Hf", "4a", 0, 0, 0], ["Zr", "4a", 0, 0, 0.3239], ["Zr", "8c", 0, 0.1655, 0.6618], ["Ni", "8b", 0.25, 0.25, 0.4129]], "relaxed_in": "r²SCAN", "starting_structure": "a calculated one from the Open Quantum Materials Database"}, "values": {"mean_charges_e": {"Hf": 0.63, "Zr": 0.78, "Ni": -1.49}, "charges_of_unlike_sites_e": {"Zr1": 0.89, "Zr2": 0.73}, "mean_basin_volumes_Å3": {"Hf": 19.1, "Zr": 17.9, "Ni": 18.1}}, "ground_state": {"method": "r²SCAN", "program": "our DFT code", "energy_above_hull_meV_per_atom": 11, "magnetic_order": "none"}, "run_times": {"this_property": ["Our DFT code, r²SCAN single point with Bader charges (6 atoms, 864 k-points): 33 s on 4 vCPUs (AMD EPYC)."]}}